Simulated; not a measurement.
{"formula": "LaPt2Al3", "space_group": "C2/m", "property": "relaxed structure and formation energy", "method": {"name": "r²SCAN", "program": "dft", "known_error": "On alloys and other crystals with few anions or none in our tests, it missed measured formation enthalpies by 0.05 eV per atom and volumes by 1.5% on average. Its competing phases and elements may have used any of our builds. Put on one zero, their energies agreed within 0.13 meV per atom in nine of ten, but about one magnetic run in fifty ended in another state."}, "notes": ["A learned potential took the relaxation's first steps, and DFT finished it. No distortion of lower symmetry was looked for, except any that an order of spins or orbitals brings, so the crystal may be unstable against one.", "The values with spin–orbit coupling rest on a further run, with no atom moved. All the others leave it out.", "The hull is built from a list of measured and predicted phases of these elements, in the same method. Most of those were relaxed by a learned potential and then loosely by DFT, which in a few left the potential's cell as it was.", "In our tests the cohesive energies of 22 transition metals missed by 0.4 eV per atom on average, and a compound carries its elements' errors in proportion.", "The states at the Fermi level are averaged over about 0.1 eV.", "A label such as La1 counts that element's sites, in the structure's order.", "The formation energy is relative to double hcp La, fcc Pt and fcc Al."], "structure": {"cell": {"a": 16.635, "b": 4.224, "c": 10.184, "beta": 107.74}, "sites": [["La", "2a", 0, 0, 0], ["La", "4i", 0.1568, 0, 0.7073], ["Pt", "4i", 0.1969, 0, 0.1278], ["Pt", "4i", 0.3605, 0, 0.5512], ["Pt", "4i", 0.4776, 0, 0.2238], ["Al", "2d", 0, 0.5, 0.5], ["Al", "4i", 0.0449, 0, 0.3602], ["Al", "4i", 0.2152, 0, 0.3934], ["Al", "4i", 0.326, 0, 0.033], ["Al", "4i", 0.3671, 0, 0.7949]], "relaxed_in": "r²SCAN", "before_relaxation": {"source": "a calculated one from the Alexandria database", "space_group": "C2/m", "cell": {"a": 16.681, "b": 4.254, "c": 10.203, "beta": 107.98}, "sites": [["La", "2a", 0, 0, 0], ["La", "4i", 0.1576, 0, 0.7072], ["Pt", "4i", 0.1964, 0, 0.1281], ["Pt", "4i", 0.3604, 0, 0.5501], ["Pt", "4i", 0.476, 0, 0.2223], ["Al", "2d", 0, 0.5, 0.5], ["Al", "4i", 0.0435, 0, 0.3591], ["Al", "4i", 0.2143, 0, 0.3926], ["Al", "4i", 0.3255, 0, 0.0334], ["Al", "4i", 0.3684, 0, 0.7962]]}}, "values": {"formation_energy_eV_per_atom": -1.105, "energy_above_hull_meV_per_atom": 20, "cohesive_energy_eV_per_atom": 5.45, "band_gap_eV": 0.0, "states_at_fermi_level_per_eV_per_atom": 0.45, "unenhanced_sommerfeld_coefficient_mJ_per_K2_per_mol_of_atoms": 1.06, "density_g_per_cm3": 8.92, "volume_Å3_per_atom": 18.93, "magnetic_order": "none", "formation_energy_with_spin_orbit_eV_per_atom": -1.098, "band_gap_with_spin_orbit_eV": 0.0, "states_at_fermi_level_with_spin_orbit_per_eV_per_atom": 0.43, "dimensions_of_bonding": 3, "is_polar": false, "nearest_neighbours_Å": {"Pt–Al": 2.45, "La–Pt": 3.13, "La–Al": 3.21}, "neighbours": {"La1": "6 Pt (2 at 3.13 and 4 at 3.21 Å) and 10 Al (4 at 3.30, 2 at 3.51 and 4 at 3.68 Å)", "La2": "11 Al at 3.21 to 3.64 Å and 6 Pt (2 at 3.27, 2 at 3.30 and 2 at 3.32 Å)", "Pt1": "6 Al (2 at 2.59, 1 at 2.61 and 3 at 2.63 Å) and 3 La (1 at 3.13 and 2 at 3.27 Å)", "Pt2": "7 Al at 2.45 to 2.62 Å, 1 Pt at 2.96 Å and 2 La at 3.32 Å", "Pt3": "5 Al at 2.59 to 2.72 Å, 1 Pt at 2.96 Å and 4 La (2 at 3.21 and 2 at 3.30 Å)", "Al1": "4 Pt (2 at 2.53 and 2 at 2.72 Å), 4 Al at 2.77 Å and 4 La at 3.52 Å", "Al2": "4 Pt (2 at 2.59 and 2 at 2.62 Å), 3 Al (1 at 2.75 and 2 at 2.77 Å) and 3 La (1 at 3.21, 1 at 3.46 and 1 at 3.51 Å) [2 more Al at 3.24 Å]", "Al3 and Al5": "4 Pt at 2.45 to 2.65 Å, 5 Al at 2.71 to 3.24 Å and 3 La at 3.30 to 3.61 Å", "Al4": "4 Pt (1 at 2.61, 2 at 2.63 and 1 at 2.67 Å), 3 Al (1 at 2.71 and 2 at 3.21 Å) and 5 La (2 at 3.33, 1 at 3.64 and 2 at 3.68 Å)"}, "lowest_mixture_of_other_formulas": [{"formula": "LaPt3Al5", "space_group": "Pnma", "share_of_atoms": 0.643, "formation_energy_eV_per_atom": -1.117, "structure_is_by_analogy": true}, {"formula": "La3Pt4Al4", "space_group": "Immm", "share_of_atoms": 0.262, "formation_energy_eV_per_atom": -1.185, "structure_is_from": "Alexandria"}, {"formula": "LaPtAl2", "space_group": "Cmcm", "share_of_atoms": 0.095, "formation_energy_eV_per_atom": -1.019, "structure_is_by_analogy": true}], "energy_above_that_mixture_meV_per_atom": 20}, "notes_on_the_results": {"notes": ["Only estimates put some other structures of this formula higher, so one may still be lower. They rest partly on a stored DFT result in the DFT code's r²SCAN+rVV10, shifted by a fit to the scale of the DFT code's r²SCAN, and partly on a structure that a learned potential relaxed, and DFT didn't. The nearest are in space groups P6/mmm and Cmcm, and are estimated to lie about 40 and 50 meV per atom higher.", "The relaxed crystal is itself among the listed phases, one from Alexandria.", "No lower state came from starting with parallel spins."]}, "run_times": {"relaxation_and_ground_state": ["The learned potential PET-MAD, first guess at the structure, which DFT may not use (18 atoms): 12 s on 4 vCPUs (AMD EPYC).", "r²SCAN single point, 5 runs (18 atoms): from 14 s (36 k-points, spin-polarised) to 52 s (120 k-points, spin-polarised, light settings) on 4 vCPUs, summing to 2.3 min.", "r²SCAN relaxation (18 atoms, 120 k-points, 5 steps): 36 s on 4 vCPUs (AMD EPYC 9R45).", "r²SCAN single point with band energies (18 atoms, 144 k-points, bands at 229 k-points): 2.5 min on 4 vCPUs (Intel Xeon Platinum 8488C).", "r²SCAN single point with density of states (18 atoms, 60 k-points, 480-point k-mesh for the density of states): 9 s on 16 vCPUs (AMD EPYC).", "r²SCAN+SOC single point with density of states (18 atoms, 60 k-points, 480-point k-mesh for the density of states): 4 s on one H100 GPU.", "Together these used 25 vCPU-minutes and 4 s of an H100."]}}